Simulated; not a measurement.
{"property": "energy of a planar fault", "host": "MgO", "host_structure": "rock-salt", "fault": "coherent twin boundary through the cations on (1 1 1)", "series": ["The coherent twin boundary through the cations on (1 1 1) in rock-salt crystals", "Planar faults in rock-salt MgO"], "definition": "The energy is the excess over the perfect crystal, for each unit of the fault's area. The crystal is mirrored across the boundary.", "method": "r²SCAN, with plane waves and PAW, in a periodic cell of 48 atoms with no vacuum, and two boundaries in its 59 Å. The learned potential PET-MAD relaxed 4 shaken starts, and 4 in cells doubled in the plane. r²SCAN relaxed the ideal structure, the potential's lowest and a shake of the best, with the atoms and the cell's third vector free. No atom was added or removed. The plane waves faded out smoothly about a cutoff of 540 eV, with Gaussian smearing of 0.01 eV, and energies are taken to zero width. It was relaxed on 9×9×1 k-points, and its energy is on 15×15×1. The DFT code's search for lower electronic states ran on each final structure, and included magnetic ones. HSE06, PBEsol and LDA repeated it as single points on r²SCAN's structures, at 510, 510 and 510 eV. The structures were scaled by 1.003 for PBEsol and 0.990 for LDA, which brings the pure host to that functional's own volume. HSE06 took the coarser mesh, and its energies add r²SCAN's change from that to the finer one. TASK gave band edges alone. There is no spin–orbit coupling, and no vibration or temperature. Neighbours are listed out to 2.56 Å, or to 1.22 times the nearest one's distance if that is more.", "known_errors": "Boundaries of this sort haven't been checked against measurements. Cells half as long again moved 14 faults' energies by 1.2 mJ/m² (0.5%) on average, and at most by 9 (2.5%). A search with about three times the starts changed none of 19 boundaries drawn at random.", "fault_energy_mJ_per_m2": {"r2SCAN": 1118, "HSE06": 1107, "PBEsol": 1004, "LDA": 1072}, "agreement": "The methods agree on the sign. They span 114, or 11% of their mean size.", "band_edges": {"about": "These are one-electron levels of the repeated cell, with no exciton. Each shift is from the perfect crystal's edge, aligned by the atoms' potentials midway between faults, and a narrowing over the gap means that the bands overlap. r²SCAN looked for the edges at the crystal's valleys and along lines of the plane's zone, and the other functionals took its best k-points, which are in the cell's first two reciprocal vectors. A share is a level's within 4 Å of a fault's middle, where 29% of the atoms lie. A level that the fault binds weakly or repels depends on the faults' spacing. A shift away from the gap comes from the repetition, and a lone fault has none. Against 12 measured falls of an exciton's energy at stacking faults, HSE06's narrowing had a median error of 23% (0.03 eV). It was within 15% for six of seven faults in 4H-SiC and 78% too large for the (4,1) fault, and 31 to 52% too small in GaN, ZnO and GaAs. Other boundaries' levels weren't checked. Cells half as long again moved five narrowings by 0.02 eV (14%) on average, and more than doubled 3C-SiC's, which is polar.", "HSE06": {"perfect_gap_eV": 6.539, "narrowing_eV": 0.513, "last_filled_level": {"shift_eV": 0.012, "share_near_a_fault": 0.37, "k_in_the_plane": [0.025, 0.0]}, "first_empty_level": {"shift_eV": -0.501, "share_near_a_fault": 0.85, "k_in_the_plane": [0.0, 0.0]}}, "r2SCAN": {"perfect_gap_eV": 5.69, "narrowing_eV": 0.505, "last_filled_level": {"shift_eV": 0.014, "share_near_a_fault": 0.38, "k_in_the_plane": [0.025, 0.0]}, "first_empty_level": {"shift_eV": -0.492, "share_near_a_fault": 0.85, "k_in_the_plane": [0.0, 0.0]}}, "TASK": {"perfect_gap_eV": 7.398, "narrowing_eV": 0.623, "last_filled_level": {"shift_eV": 0.017, "share_near_a_fault": 0.38, "k_in_the_plane": [0.0, 0.0]}, "first_empty_level": {"shift_eV": -0.606, "share_near_a_fault": 0.9, "k_in_the_plane": [0.0, 0.0]}}, "agreement_on_the_narrowing": "The methods agree on the sign. They span 0.118, or 22% of their mean size."}, "at_the_fault_r2SCAN": {"energy_for_each_cell_of_the_plane_meV": 534.1, "area_of_that_cell_ang2": 7.65, "on_the_coarser_mesh_mJ_per_m2": 1118, "expansion_along_the_normal_ang": 0.155, "nearest_inequivalent_atoms": [{"element": "Mg", "height_ang": -4.93, "neighbours_ang": "6 O at 2.102", "bader_charge_e": 1.74}, {"element": "O", "height_ang": -3.72, "neighbours_ang": "6 Mg at 2.102", "bader_charge_e": -1.74}, {"element": "Mg", "height_ang": -2.5, "neighbours_ang": "6 O at 2.101", "bader_charge_e": 1.74}, {"element": "O", "height_ang": -1.29, "neighbours_ang": "3 Mg at 2.100, 3 Mg at 2.150", "bader_charge_e": -1.74}, {"element": "Mg", "height_ang": 0.0, "neighbours_ang": "6 O at 2.150", "bader_charge_e": 1.74}]}, "starts_on_the_coarser_mesh_r2SCAN": [{"start": "the ideal structure", "atoms": 48, "energy_mJ_per_m2": 1118, "sideways_move_from_the_ideal_ang": 0.0, "ended": "as the one given"}, {"start": "the potential's lowest", "atoms": 48, "energy_mJ_per_m2": 1118, "sideways_move_from_the_ideal_ang": 0.0}, {"start": "a shake of the best", "atoms": 48, "energy_mJ_per_m2": 1118, "sideways_move_from_the_ideal_ang": 0.0}], "perfect_crystal_r2SCAN": {"space_group": "Fm-3m (225)", "unstrained_cell_to_which_the_indices_refer": {"a_ang": 4.204, "b_ang": 4.204, "c_ang": 4.204, "alpha": 90.0, "beta": 90.0, "gamma": 90.0}, "bulk_modulus_at_fixed_shape_and_sites_GPa": 167, "unstrained_gap_eV": 5.69, "atoms": [{"element": "O", "neighbours_ang": "6 Mg at 2.102", "bader_charge_e": -1.74}, {"element": "Mg", "neighbours_ang": "6 O at 2.102", "bader_charge_e": 1.74}]}, "structure_r2SCAN": {"space_group": "P6_3/mmc (194)", "cell_ang": [[2.973, 0.0, 0.0], [1.486, 2.574, 0.0], [0.0, 0.0, 58.563]], "atoms_ang": ["Mg 1.486 0.858 -0.139", "O 2.973 1.716 1.075", "Mg 0.000 0.000 2.288", "O 1.486 0.858 3.502", "Mg 2.973 1.716 4.715", "O 0.000 0.000 5.929", "Mg 1.486 0.858 7.143", "O 2.973 1.716 8.356", "Mg 0.000 0.000 9.570", "O 1.486 0.858 10.783", "Mg 2.973 1.716 11.997", "O 0.000 0.000 13.207", "Mg 1.486 0.858 14.502", "O 0.000 0.000 15.796", "Mg 2.973 1.716 17.006", "O 1.486 0.858 18.220", "Mg 0.000 0.000 19.434", "O 2.973 1.716 20.647", "Mg 1.486 0.858 21.861", "O 0.000 0.000 23.074", "Mg 2.973 1.716 24.288", "O 1.486 0.858 25.502", "Mg 0.000 0.000 26.715", "O 2.973 1.716 27.929", "Mg 1.486 0.858 29.142", "O 0.000 0.000 30.356", "Mg 2.973 1.716 31.570", "O 1.486 0.858 32.783", "Mg 0.000 0.000 33.997", "O 2.973 1.716 35.210", "Mg 1.486 0.858 36.424", "O 0.000 0.000 37.637", "Mg 2.973 1.716 38.851", "O 1.486 0.858 40.065", "Mg 0.000 0.000 41.278", "O 2.973 1.716 42.489", "Mg 1.486 0.858 43.783", "O 2.973 1.716 45.077", "Mg 0.000 0.000 46.288", "O 1.486 0.858 47.502", "Mg 2.973 1.716 48.715", "O 0.000 0.000 49.929", "Mg 1.486 0.858 51.142", "O 2.973 1.716 52.356", "Mg 0.000 0.000 53.569", "O 1.486 0.858 54.783", "Mg 2.973 1.716 55.997", "O 0.000 0.000 57.210"]}, "run_times": ["r²SCAN relaxation of the perfect crystal, in the DFT code (2 atoms): 7 s on 8 vCPUs (AMD EPYC).", "a search of a boundary's structures on the learned potential PET-MAD (48 atoms): 45 s on 16 vCPUs (Intel Xeon).", "r²SCAN relaxation of a fault, with single points of it and of the perfect crystal, in the DFT code (48 atoms): 486 s on 16 vCPUs (Intel Xeon).", "HSE06 single points on r²SCAN's structures, in the DFT code (48 atoms): 2,004 s on 16 vCPUs (AMD EPYC 9755).", "PBEsol search for the perfect crystal's volume, in the DFT code (2 atoms): 7 s on 8 vCPUs (AMD EPYC 9755).", "PBEsol single points on r²SCAN's structures, in the DFT code (48 atoms): 79 s on 16 vCPUs (Intel Xeon 6975P-C).", "LDA search for the perfect crystal's volume, in the DFT code (2 atoms): 5 s on 8 vCPUs (AMD EPYC 9755).", "LDA single points on r²SCAN's structures, in the DFT code (48 atoms): 82 s on 16 vCPUs (AMD EPYC 9755).", "TASK single points on r²SCAN's structures, in the DFT code (48 atoms): 137 s on 16 vCPUs (Intel Xeon 6975P-C)."]}